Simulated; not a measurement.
{"formula": "LiSrAlF6", "space_group": "P-31c", "property": "relaxed structure and ground state", "method": {"name": "SCAN", "program": "VASP 6.6.1", "in_general": "The crystal is relaxed with density functional theory in VASP, a plane-wave PAW code, using SCAN, a meta-GGA functional, with spin. DFT starts from a learned potential's guess (PET-MAD or PET-OMat) where that lies near the starting structure, and from the starting structure too where the guess goes far. A few collinear magnetic orders are tried wherever a moment survives, and the relaxation keeps the starting symmetry unless such an order lowers it. All this is at 0 K, for perfectly ordered crystals, without zero-point energy, spin–orbit coupling, a Hubbard U or long-range dispersion forces. VASP gives the energies, forces and stresses, and our own optimiser moves the atoms and the cell, with the stress corrected for the finite cutoff."}, "values": {"volume_Å3_per_atom": 12.51, "density_g_per_cm3": 3.47, "formation_energy_eV_per_atom": -3.891, "band_gap_eV": 8.25, "least_direct_gap_eV": 8.29, "magnetic_order": "none"}, "structure": {"cell": {"a": 5.041, "c": 10.231}, "sites": [["Li", "2c", "1/3", "2/3", 0.25], ["Sr", "2b", 0, 0, 0], ["Al", "2d", "2/3", "1/3", 0.25], ["F", "12i", 0.0284, 0.386, 0.6488]], "relaxed_in": "SCAN", "starting_structure": "a calculated one from the Materials Project", "before_relaxation": {"space_group": "P-31c", "cell": {"a": 5.04, "c": 10.247}, "sites": [["Li", "2c", "1/3", "2/3", 0.25], ["Sr", "2b", 0, 0, 0], ["Al", "2d", "2/3", "1/3", 0.25], ["F", "12i", 0.0279, 0.3861, 0.649]]}}, "notes_on_the_results": {"notes": ["Relaxed LiSrAlF₆: space group P-31c, 18 atoms in the primitive cell, 12.51 Å³ per atom, 3.47 g/cm³", "Neighbours: Li has 6 F at 2.00 Å [LiF₆ octahedron, angles 75 to 96°]. Sr has 6 F at 2.42 Å [SrF₆ octahedron, angles 85 to 95°]. Al has 6 F at 1.81 Å [AlF₆ octahedron, angles 85 to 95°]. F has 1 Al at 1.81 Å, 1 Li at 2.00 Å and 1 Sr at 2.42 Å. The shortest Li–Al distance is 2.91 Å, Li–Sr 3.87 Å and Sr–Al 3.87 Å.", "Formation energy: −3.891 eV per atom, from bcc Li (space group Im-3m), fcc Sr (space group Fm-3m, ferromagnetic in SCAN, unlike the real metal), fcc Al (space group Fm-3m) and F₂ molecules.", "Magnetism: no moments survive from a start with parallel spins.", "Band gap (SCAN): 8.25 eV, indirect, from a point near k = (0.21, 0.21, 0.42) to Γ. The least direct gap is 8.29 eV, at Γ. Here k is in the reciprocal axes of the conventional cell."]}, "run_times": {"this_calculation": ["VASP, SCAN single point, 2 runs (18 atoms): 4.7 min (108 k-points) and 5.1 min (32 k-points, spin-polarised, light settings) on 4 vCPUs (Intel Xeon).", "The learned potential PET-OMat, finite-difference Hessian to precondition DFT's relaxation (18 atoms): 10 s on 4 vCPUs (AMD EPYC).", "VASP, SCAN relaxation (18 atoms, 32 k-points, 3 steps): 4.5 min on 16 vCPUs (AMD EPYC).", "VASP, SCAN single point with band energies (18 atoms, 48 k-points, bands at 81 k-points): 6.2 min on 16 vCPUs (AMD EPYC).", "Together these used 3.5 vCPU-hours."]}}